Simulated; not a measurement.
{"formula": "V4Zn5", "space_group": "I4/mmm", "property": "magnetic ordering temperature, exchange couplings and magnons", "method": {"name": "r²SCAN linear response, with a classical Monte Carlo", "program": "The DFT code and UppASD 6.0.2"}, "notes": ["The spins are turned slightly, with all the electrons free to relax, and the energy is mapped on E = −Σ J e·e over pairs of unit vectors, so a positive J favours parallel spins.", "The model leaves out anisotropy, which can hold a collinear order against a small gain.", "The Curie–Weiss temperature is much rougher than an ordering temperature, and can have the wrong sign where couplings compete.", "A coupling's neighbours are the number of such pairs that an atom of its first site has, on average."], "caution": "Some of these results are doubtful; see the notes after them.", "values": {"neel_temperature_K": null, "mean_field_temperature_K": null, "curie_weiss_temperature_K": -9.7, "model_keeps_the_order": false, "magnon_bandwidth_meV": null, "mean_spins_with_what_they_induce_μB": {"V": 0.93}, "chief_couplings": [{"pair": "V–V", "distance_Å": 2.54, "neighbours": 4, "spins": "opposed", "J_meV": -21.0}, {"pair": "V–V", "distance_Å": 2.76, "neighbours": 1, "spins": "parallel", "J_meV": -15.8}, {"pair": "V–V", "distance_Å": 3.24, "neighbours": 2, "spins": "parallel", "J_meV": -3.8}, {"pair": "V–V", "distance_Å": 4.26, "neighbours": 2, "spins": "parallel", "J_meV": 5.7}, {"pair": "V–V", "distance_Å": 4.93, "neighbours": 4, "spins": "parallel", "J_meV": 3.9}, {"pair": "V–V", "distance_Å": 5.24, "neighbours": 4, "spins": "opposed", "J_meV": 5.5}, {"pair": "V–V", "distance_Å": 7.05, "neighbours": 2, "spins": "parallel", "J_meV": 7.2}]}, "structure": {"cell": {"a": 8.728, "c": 3.244}, "sites": [["V", "8i", 0.3421, 0, 0], ["Zn", "2a", 0, 0, 0], ["Zn", "8h", 0.3304, 0.3304, 0]], "relaxed_in": "r²SCAN", "starting_structure": "a calculated one from the Materials Project"}, "ground_state": {"method": "r²SCAN", "program": "dft", "energy_above_hull_meV_per_atom": null, "magnetic_order": "antiferromagnetic"}, "notes_on_the_results": {"notes": ["The state that began with all its spins parallel has moments of quite other sizes, and lies 4.6 meV per spin above this order in r²SCAN, which is far less than in the model. So its spins don't follow the model, and none of these values can be relied on.", "In this calculation it is a metal.", "All of one atom's couplings add up to: V +70.7 meV. In such a sum each counts as positive where it favours this order. The model fades them out between 12 and 24 Å, and each sum is of the faded ones, though the chief couplings are given whole. In the model, parallel spins lie 37 meV per spin above this order, with the structure held.", "Cooled in UppASD, the model ends in a spiral or canted state, 3.1 meV per spin below this order. That gain is 8.2% of the cooled state's energy. In that state the V–V pairs at 5.24 Å that are opposed in this order have a mean cosine of −0.38, and the V–V pairs at 7.05 Å that are parallel in this order have a mean cosine of 0.00.", "In a classical Monte Carlo (UppASD) the cooled state orders at 180 K, against 296 K in mean field. Since that state isn't the collinear order that was calculated, neither of its temperatures is given as a value. Couplings from small turns may not hold so far from the calculated order, so they suggest only that turning some spins would lower it. Moments this small change their size as they turn, which the model leaves out, so the temperatures may be wrong by a factor of two or more.", "The response is on a k-mesh of 1,029 points, with a smearing of 0.1 eV.", "A metal's distant couplings converge slowly. In our test on 142 metals of up to 16 atoms, by the force theorem, a k-mesh 1.5 times as fine, with the couplings faded out by 36 Å, changed the mean-field temperature by a median 1%. It changed those stiffnesses and magnon speeds that we would give as values by a median 3%, and one in ten by over 14%, and it reversed the order's stability against small turns in 9 of the metals.", "The remaining notes are on the crystal's structure and ground state.", "The energy above the hull isn't given, since it didn't pass our checks.", "DFT often gives a metal weak moments that the real one lacks, so this one's may not be real."]}, "run_times": {"this_property": ["r²SCAN single point (9 atoms, 135 k-points, spin-polarised, light settings): 35 s on 4 vCPUs (AMD EPYC).", "r²SCAN single point with exchange couplings (9 atoms, 1,029 k-points, spin-polarised): 7.1 min on 16 vCPUs (Intel Xeon).", "UppASD, classical Heisenberg Monte Carlo temperature scan with the model's ground state (4 spins and 3,736 couplings per cell, supercells of some thousands of spins): 51 min on 4 vCPUs (AMD EPYC).", "Together these used 5.3 vCPU-hours."]}}